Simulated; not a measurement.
{"formula": "NiAl2TeO6", "space_group": "C2/c", "property": "magnetic ground state among collinear orders", "method": {"name": "r²SCAN+U (U = 2.4 eV on Ni)", "program": "dft", "known_error": "On oxides and halides with a U in our tests, it told rightly whether a magnet has a net moment or is an antiferromagnet in 158 of 184, missed measured ordered moments by 0.3 μB on average, and gave an order to 10 of 11 that really have none. Its competing phases and elements may have used any of our builds. Put on one zero, their energies agreed within 0.13 meV per atom in nine of ten, but about one magnetic run in fifty ended in another state."}, "notes": ["The moments are spins alone, and a site's is that within a sphere whose radius is about 0.4 of its atom's shortest bond.", "A label such as O1 counts that element's sites, in the structure's order.", "The values with spin–orbit coupling rest on a further run, with no atom moved and the spins started along c. All the others leave it out.", "In our tests on oxides of divalent Mn or Ni, the gap in r²SCAN with a U was mostly too narrow, by up to 1.8 eV."], "caution": "Some of these results are doubtful; see the notes after them.", "structure": {"cell": {"a": 10.09, "b": 8.578, "c": 5.442, "beta": 104.08}, "sites": [["Ni", "4e", 0, 0.0906, 0.25], ["Al", "8f", 0.2089, 0.4047, 0.2636], ["Te", "4e", 0, 0.7178, 0.25], ["O", "8f", 0.105, 0.1083, 0.6447], ["O", "8f", 0.1196, 0.2391, 0.1136], ["O", "8f", 0.1641, 0.4447, 0.5443]], "relaxed_in": "r²SCAN+U (U = 2.4 eV on Ni)", "starting_structure": "a calculated one from the Alexandria database"}, "values": {"magnetic_order": "antiferromagnetic", "kind_of_order_is_decided_in_this_method": false, "net_moment_μB_per_formula_unit": 0.0, "site_moments_μB": {"Ni": [1.7, -1.7], "O1": [0.06, -0.06], "O2": [0.04, -0.04]}, "with_spin_orbit": {"sizes_of_spin_moments_μB": {"Ni": 1.7}}, "without_it_on_the_same_k_points": {"sizes_of_spin_moments_μB": {"Ni": 1.7}}, "list_of_orders": [{"order": "the ground state's order (spins opposed in none of the Ni–Ni pairs at 3.13 Å and all at 5.80 Å)", "energy_meV_per_magnetic_atom": -0.4}, {"order": "spins opposed in none of the Ni–Ni pairs at 3.13 Å and half at 5.80 Å", "energy_meV_per_magnetic_atom": -0.4}, {"order": "spins opposed in half of the Ni–Ni pairs at 3.13 Å and all at 5.80 Å", "energy_meV_per_magnetic_atom": -0.4}, {"order": "spins opposed in half of the Ni–Ni pairs at 3.13 Å and none at 5.80 Å", "energy_meV_per_magnetic_atom": -0.3}, {"order": "parallel spins", "energy_meV_per_magnetic_atom": 0}, {"order": "spins opposed in all of the Ni–Ni pairs at 3.13 Å and all at 5.80 Å", "energy_meV_per_magnetic_atom": 1.1}]}, "ground_state": {"method": "r²SCAN+U", "program": "dft", "energy_above_hull_meV_per_atom": 70}, "notes_on_the_results": {"notes": ["By their coarse meshes of k-points, the list's energies can be several meV off.", "The magnetic order is undecided, since the lowest states are too close to rank with confidence. One of them has a net moment of 2.0 μB per formula unit, and the values are for another. Spins are parallel out to 5.44 Å, and opposed in all of the Ni–Ni pairs at 5.80 Å and in all at 6.62 Å. The spins form alternating (100) layers, 4.9 Å apart.", "This is the lowest state found from 11 collinear starts. The list's distances and energies, per Ni, are from rougher runs with fewer k-points, on the structure relaxed from parallel spins. With the full k-points, and relaxed only where that promised a gain, this state lies 0.4 meV per Ni below parallel spins. Relaxing this order promised next to no gain, so its structure is the one to which the parallel start relaxed. In the rougher runs, an opposed order at +1.1 meV per Ni has a gap in r²SCAN+U that is 0.31 eV wider than parallel spins'. The list leaves out further states, from −0.2 up."]}}